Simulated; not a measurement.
{"formula": "La2Pd3AuSn2", "space_group": "P3m1", "property": "surface energy and work function", "of": {"face": "(1 0 -1 1)", "terminations": ["half a plane of Sn, with La at 0.29 Å beneath it as cut", "half a plane of Sn, with La at 0.34 Å beneath it as cut"]}, "method": {"name": "r²SCAN on a slab", "program": "dft", "known_error": "In our r²SCAN tests, work functions were 0.2 eV too low on average and up to 0.7 (37 faces of 16 crystals), and five elements' mean surface energies within 21% of measurement; compounds' are untested."}, "notes": ["The surface stress is rough: in our test on one face of a metal, it went from 0.8 to 1.9 N/m with the mesh and the thickness.", "The cut leaves half of one plane on each side, and a face that ends in a whole plane can have very different values.", "The slab's two sides differ, so its energy and stress are their means, and any pair of numbers is in the order of the terminations.", "The slab is bare and stoichiometric. A learned potential (PET-OMat) chose its cut and starting positions, from which r²SCAN relaxed it, with its middle held. A reconstruction may have been missed, and no other thickness was tried.", "The values leave out spin–orbit coupling."], "caution": "Some of these results are doubtful; see the notes after them.", "values": {"mean_surface_energy_J_per_m2": 1.13, "work_function_eV": [3.15, 3.23], "mean_tensile_surface_stress_averaged_over_directions_N_per_m": 1.7, "outer_atoms_move_out_from_slab_middle_A": [{"Sn": -0.2}, {"Sn": -0.18}]}, "structure": {"cell": {"a": 4.704, "c": 9.442}, "sites": [["La", "1a", 0, 0, 0], ["La", "1b", "1/3", "2/3", 0.4977], ["Pd", "1a", 0, 0, 0.3142], ["Pd", "1a", 0, 0, 0.6719], ["Pd", "1b", "1/3", "2/3", 0.1729], ["Au", "1b", "1/3", "2/3", 0.843], ["Sn", "1c", "2/3", "1/3", 0.255], ["Sn", "1c", "2/3", "1/3", 0.7223]], "relaxed_in": "r²SCAN", "starting_structure": "a calculated one from the Open Quantum Materials Database", "slab": {"atoms": 48, "thickness_A": 11.2, "surface_cell": {"a": 9.41, "b": 10.55, "gamma": 77.1}}}, "ground_state": {"method": "r²SCAN", "program": "dft", "energy_above_hull_meV_per_atom": 44, "magnetic_order": "none"}, "notes_on_the_results": {"notes": ["Relaxing moves Au atoms by up to 1.2 Å, so the values are of a face that has rearranged, and may no longer end as it was cut.", "The cut breaks 10.3 La–Sn (3.45 to 3.63 Å), 8.3 La–Pd (3.10 to 3.22 Å), 8.3 Pd–Sn (2.76 to 2.82 Å), 4.1 La–Au (3.09 to 3.26 Å), 4.1 Pd–Au (3.16 Å), 2.1 Au–Sn (2.95 Å) and 2.1 Pd–Pd (3.03 Å) bonds per nm², for the two new faces together.", "Another cut of this face gives 1.12 J/m², as the mean of its two sides."]}, "run_times": {"this_property": ["The learned potential PET-OMat, first guess at the structure, which DFT may not use (8 atoms): 9 s on 4 vCPUs (AMD EPYC).", "The learned potential PET-OMat, screening and relaxations of candidate slabs, 3 runs (at most 112 atoms): from 59 s (1 face) to 3.7 min (12 faces) on 16 vCPUs (AMD EPYC), summing to 5.8 min.", "r²SCAN relaxation in a fixed cell, 6 runs (cell with vacuum): from 16 s (16 atoms, 64 k-points, 5 steps) to 7.2 min (48 atoms, 16 k-points, 6 steps) on 16 vCPUs (Intel Xeon), summing to 20 min.", "r²SCAN single point, 11 runs: from 25 s (16 atoms, 144 k-points, cell with vacuum) to 4.3 min (48 atoms, 36 k-points, cell with vacuum) on 16 vCPUs (Intel Xeon), summing to 26 min.", "r²SCAN single point (8 atoms, 1,008 k-points): 34 s on 4 vCPUs (Intel Xeon).", "Together these used 14 vCPU-hours.", "These runs were for 6 cuts of its faces together."]}}